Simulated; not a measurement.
{"series": "on bare Al(111): TiL₄ dissociates at its bond to L", "what_changes": "the ligand L", "about": "These values are gathered from the members' own records, and the series may have further members that aren't given here. A pair of members is compared in the methods that have both. The methods disagree on it if two put it in opposite orders, each by more than any stated margin, and it's otherwise too close to tell if one is within that margin. Signs are counted likewise. A percentage is null where the mean size is within the margin. Agreement between methods doesn't show that they're right.", "quantities": [{"quantity": "the largest rise on the whole way from the reactants to the products, any desorption included, in eV", "methods_and_checks": ["Plane-wave PAW DFT on slabs in the DFT code, with no zero-point terms. A learned potential proposed the structures, r²SCAN+rVV10 converged them, and any other method is a single point on those. This sort of step missed our check against measurements. Against 10 barriers from the gas to the dissociation of H₂, CH₄ and NH₃ on elemental metals, derived from experiments, r²SCAN+rVV10 was off by 0.34 eV on average (55% of their mean size), and too low in 9. Of 24 differences over 0.3 eV between those cases, r²SCAN+rVV10 had the right sign in 24, and was off by 0.26 eV (35%) on average. Most of the references are for a rigid face, where ours relaxes. That of H₂ on Ru is on the way in from the gas, where ours is a later saddle. No precursor was checked. RPBE has no dispersion term, so can put a state that dispersion binds, as it does a large adsorbed molecule, far too high. The methods' agreement is therefore also counted without it."], "members": [{"member": "Cl", "note": "Its own record lists a doubt.", "r²SCAN+rVV10": 0.24, "rev-vdW-DF2": 0.18, "RPBE": 0.24}, {"member": "NMe₂", "note": "Its own record lists a doubt. One of its bonds parts where no saddle was located, so its value may be too low. Its saddle is very loose, or another motion's.", "r²SCAN+rVV10": 0.5, "rev-vdW-DF2": 0.4, "RPBE": 1.37}], "agreement": {"margin": 0.03, "all methods but RPBE": {"on_each_member's_sign": {"agree": 2, "disagree": 0}, "on_each_pair's_order": {"agree": 1, "disagree": 0}}, "all methods": {"on_each_member's_sign": {"agree": 2, "disagree": 0}, "on_each_pair's_order": {"agree": 1, "disagree": 0}}, "rev-vdW-DF2 against r²SCAN+rVV10": {"on_each_member's_sign": {"agree": 2, "disagree": 0}, "on_each_pair's_order": {"agree": 1, "disagree": 0}, "mean_difference": -0.08, "mean_absolute_difference_as_percent_of_the_mean_size": 21.6, "mean_absolute_difference_in_changes_between_members_as_percent_of_their_mean_size": 15.4}, "RPBE against r²SCAN+rVV10": {"on_each_member's_sign": {"agree": 2, "disagree": 0}, "on_each_pair's_order": {"agree": 1, "disagree": 0}, "mean_difference": 0.435, "mean_absolute_difference_as_percent_of_the_mean_size": 117.6, "mean_absolute_difference_in_changes_between_members_as_percent_of_their_mean_size": 334.6}}}, {"quantity": "the adsorption energy, in eV", "methods_and_checks": ["Plane-wave PAW DFT on slabs in the DFT code, with no zero-point terms. A learned potential proposed the structures, r²SCAN+rVV10 converged them, and any other method is a single point on those. This sort of step missed our check against measurements. Against 10 barriers from the gas to the dissociation of H₂, CH₄ and NH₃ on elemental metals, derived from experiments, r²SCAN+rVV10 was off by 0.34 eV on average (55% of their mean size), and too low in 9. Of 24 differences over 0.3 eV between those cases, r²SCAN+rVV10 had the right sign in 24, and was off by 0.26 eV (35%) on average. Most of the references are for a rigid face, where ours relaxes. That of H₂ on Ru is on the way in from the gas, where ours is a later saddle. No precursor was checked. RPBE has no dispersion term, so can put a state that dispersion binds, as it does a large adsorbed molecule, far too high. The methods' agreement is therefore also counted without it."], "members": [{"member": "Cl", "note": "Its own record lists a doubt.", "r²SCAN+rVV10": -1.15, "rev-vdW-DF2": -1.17, "RPBE": 0.09}, {"member": "NMe₂", "note": "Its own record lists a doubt.", "r²SCAN+rVV10": -1.31, "rev-vdW-DF2": -1.31, "RPBE": 0.99}], "agreement": {"margin": 0.03, "all methods but RPBE": {"on_each_member's_sign": {"agree": 2, "disagree": 0}, "on_each_pair's_order": {"agree": 1, "disagree": 0}}, "all methods": {"on_each_member's_sign": {"agree": 0, "disagree": 2}, "on_each_pair's_order": {"agree": 0, "disagree": 1}}, "rev-vdW-DF2 against r²SCAN+rVV10": {"on_each_member's_sign": {"agree": 2, "disagree": 0}, "on_each_pair's_order": {"agree": 1, "disagree": 0}, "mean_difference": -0.01, "mean_absolute_difference_as_percent_of_the_mean_size": 0.8, "mean_absolute_difference_in_changes_between_members_as_percent_of_their_mean_size": 12.5}, "RPBE against r²SCAN+rVV10": {"on_each_member's_sign": {"agree": 0, "disagree": 2}, "on_each_pair's_order": {"agree": 0, "disagree": 1}, "mean_difference": 1.77, "mean_absolute_difference_as_percent_of_the_mean_size": 143.9, "mean_absolute_difference_in_changes_between_members_as_percent_of_their_mean_size": 662.5}}}, {"quantity": "the reaction energy, in eV", "methods_and_checks": ["Plane-wave PAW DFT on slabs in the DFT code, with no zero-point terms. A learned potential proposed the structures, r²SCAN+rVV10 converged them, and any other method is a single point on those. This sort of step missed our check against measurements. Against 10 barriers from the gas to the dissociation of H₂, CH₄ and NH₃ on elemental metals, derived from experiments, r²SCAN+rVV10 was off by 0.34 eV on average (55% of their mean size), and too low in 9. Of 24 differences over 0.3 eV between those cases, r²SCAN+rVV10 had the right sign in 24, and was off by 0.26 eV (35%) on average. Most of the references are for a rigid face, where ours relaxes. That of H₂ on Ru is on the way in from the gas, where ours is a later saddle. No precursor was checked. RPBE has no dispersion term, so can put a state that dispersion binds, as it does a large adsorbed molecule, far too high. The methods' agreement is therefore also counted without it."], "members": [{"member": "Cl", "note": "Its own record lists a doubt.", "r²SCAN+rVV10": -0.96, "rev-vdW-DF2": -1.04, "RPBE": 0.11}, {"member": "NMe₂", "note": "Its own record lists a doubt.", "r²SCAN+rVV10": -1.03, "rev-vdW-DF2": -1.13, "RPBE": 1.21}], "agreement": {"margin": 0.03, "all methods but RPBE": {"on_each_member's_sign": {"agree": 2, "disagree": 0}, "on_each_pair's_order": {"agree": 1, "disagree": 0}}, "all methods": {"on_each_member's_sign": {"agree": 0, "disagree": 2}, "on_each_pair's_order": {"agree": 0, "disagree": 1}}, "rev-vdW-DF2 against r²SCAN+rVV10": {"on_each_member's_sign": {"agree": 2, "disagree": 0}, "on_each_pair's_order": {"agree": 1, "disagree": 0}, "mean_difference": -0.09, "mean_absolute_difference_as_percent_of_the_mean_size": 9.0, "mean_absolute_difference_in_changes_between_members_as_percent_of_their_mean_size": 28.6}, "RPBE against r²SCAN+rVV10": {"on_each_member's_sign": {"agree": 0, "disagree": 2}, "on_each_pair's_order": {"agree": 0, "disagree": 1}, "mean_difference": 1.66, "mean_absolute_difference_as_percent_of_the_mean_size": 166.3, "mean_absolute_difference_in_changes_between_members_as_percent_of_their_mean_size": 1671.4}}}]}